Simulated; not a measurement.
{"film": "amorphous In–Ga–Zn oxide (In:Ga:Zn = 1:3:6)", "atoms_in_a_cell": {"In": 7, "Ga": 21, "Zn": 42, "O": 84}, "method": "Plane-wave PAW calculations in our DFT code, on periodic amorphous cells of about 72 metal atoms, which a learned potential quenched and r²SCAN relaxed. The other methods are single points there, and the nuclei are at rest. DD-PBE0 has 1/ε∞ of exact exchange, and HISS is a double range-separated hybrid. DD-RSH-CAM has Thomas and Fermi's range here, counting the d shells, which isn't fitted to ε(q) as the published method's is. In the gaps that share is 0.288 and that range 1.29 Å⁻¹, while for ε∞ DD-PBE0's share is 1.11 over r²SCAN's ε∞ of the cell. The structures are from the one k-point (¼, ¼, ¼), and the levels and masses from a 2×2×2 mesh that includes Γ. Permittivities are by perturbation theory, with the field on a shifted 2×2×2 mesh. The middle of the smooth cutoff is at 540 eV, or 510 in the hybrids and 570 in TASK, and the ageing's trials were at 330.", "film's_making": "The film is modelled by 8 cubic, periodic and stoichiometric cells of 154 atoms, with no surface and no hydrogen of their own. A learned potential cooled each from a melt, at 10 K/ps from 1,900 to 700 K, at no pressure. r²SCAN relaxed the cells to zero pressure, though a cube keeps a shear stress of about 1 GPa, and aged them: it put a vacancy (neutral, and +2) or a proton at each O, or a hydride beside each metal atom, relaxed, undid that and relaxed again, and kept any form that was over 0.04 eV lower with no O–O or metal–metal bond. A wider search can still find lower ones. A sputtered or ALD film isn't made so, and its structure may differ.", "definitions": "The gap is from the highest filled level to the lowest empty one. The former is a localised tail state, so it isn't a Tauc gap. An edge's zero is the electrostatic potential within 0.5 Å of the O nuclei, less the free atom's, as a mean. It depends on the PAW datasets, so only changes between films in one method mean anything. Those aren't band offsets, since the zero moves with O's neighbours, as a core level does. The mass is the mean of three at the conduction band's minimum, with no carriers. The ions' part is harmonic and at fixed strain, and one soft mode can raise it greatly, so a film's is its cells' median. A metal atom is bonded to each O within 2.65 Å for In, 2.4 for Ga and 2.5 for Zn. The number of atoms that a state is spread over is the inverse of the sum of their shares' squares. Bragg strength is the mean of the three largest |⟨exp(ik·r)⟩|², and crystal-like atoms are counted by Steinhardt's q₆, each for the more ordered of the cations and the anions. A cell that passed 0.35 or 25% was dropped.", "known_errors": "In one cell of InGaZnO₄, Γ alone gave gaps within 0.05 eV (1.1%) of this mesh's in r²SCAN, TASK, HSE06, PBE0, DD-RSH-CAM and G₀W₀, and finer meshes raised r²SCAN's ε∞ by 0.4%. G₀W₀'s gap there, at Γ, was 21% wider from HSE06 than from r²SCAN. Before any ageing, eight cells of InGaZnO₄ that were three times as large had mean gaps at Γ 11 ± 4% narrower in r²SCAN and 7 ± 2% in HSE06 than eight of this size (with standard errors). So the gap isn't converged in size, probably since a larger cell holds a deeper tail state. In r²SCAN those cells were 1.3 ± 0.8% denser, and their mean bonds 0.1 to 0.2% longer. For ten cells drawn at random across the films, r²SCAN in VASP (at 600 eV, with its own PAW datasets) gave gaps at Γ 1.2 to 2.7% narrower than our DFT code's, and pressures of 0.8 to 1.1 GPa, which our DFT code's stiffnesses turn into 0.8 to 1.2% more volume. With harder datasets, at 750 eV and Γ alone, one of them had −0.6 GPa.", "lab_check": "Against measured films, r²SCAN's densities of InGaZnO₄, In₂O₃ and Ga₂O₃ were 2.3% off and the peaks of six bond lengths 0.9% (root mean squares), within our bars of 5 and 2%. Ten measured gaps, of eight compositions from In:Ga:Zn 1:0:1 to Ga₂O₃, were compared with the nearest of ours. On average HSE06's were 21% too narrow, which misses our bar of 15%, r²SCAN's 56%, TASK's 25% and those of G₀W₀ on r²SCAN 6%, while HISS's were 8% too wide, DD-PBE0's 9% and DD-RSH-CAM's 34%. A measured gap is an extrapolated onset, which leaves out the tail states that set these. HSE06's changes with composition were off by 18% of the measured changes (0.14 eV), within our bar of 50%. With no bar set, for InGaZnO₄ and Ga₂O₃ the root of DD-PBE0's ε∞ was 3 to 5% under the refractive index at 620 to 980 nm, and that ε∞ with the ions' part was 1 and 10% over the static permittivity. The masses and edges weren't checked.", "cell": 2, "structure_in_r²SCAN": {"cube's_side_Å": 12.3828, "positions_Å": ["In 9.028 9.266 10.145", "In 2.828 12.040 11.547", "In 2.292 8.221 6.889", "In 8.063 5.828 5.821", "In 9.892 5.530 11.610", "In 11.883 5.620 6.704", "In 0.392 4.212 9.485", "Ga 6.474 7.977 8.312", "Ga 12.300 0.843 10.169", "Ga 5.441 8.753 1.239", "Ga 10.970 10.620 5.331", "Ga 1.110 9.379 0.765", "Ga 2.373 4.661 7.184", "Ga 10.115 2.816 9.130", "Ga 10.117 7.415 4.306", "Ga 5.073 1.666 0.820", "Ga 5.453 4.803 3.770", "Ga 5.802 11.384 11.182", "Ga 0.409 6.741 2.192", "Ga 7.732 10.117 0.759", "Ga 2.204 0.593 5.583", "Ga 9.143 3.221 3.996", "Ga 2.506 1.399 8.556", "Ga 3.377 4.134 11.712", "Ga 1.193 1.236 1.727", "Ga 4.445 6.735 10.660", "Ga 8.440 0.161 10.546", "Ga 5.878 1.508 8.960", "Zn 1.079 11.152 3.348", "Zn 8.137 9.313 6.029", "Zn 10.457 8.451 0.877", "Zn 7.116 6.668 11.355", "Zn 5.285 0.335 6.098", "Zn 2.284 5.677 4.514", "Zn 0.436 3.001 4.378", "Zn 6.436 7.761 3.724", "Zn 6.388 10.742 3.477", "Zn 4.812 6.301 6.510", "Zn 5.052 3.060 6.280", "Zn 9.981 12.050 7.890", "Zn 5.741 4.667 8.906", "Zn 2.416 4.172 2.006", "Zn 12.245 2.071 7.190", "Zn 7.983 2.923 7.164", "Zn 3.286 8.753 3.345", "Zn 2.679 9.294 10.143", "Zn 7.462 3.922 1.330", "Zn 3.699 2.327 3.760", "Zn 11.256 11.793 0.921", "Zn 0.265 3.864 0.163", "Zn 8.333 12.326 5.063", "Zn 4.661 6.066 1.357", "Zn 1.503 6.365 11.612", "Zn 0.631 11.148 7.754", "Zn 10.616 0.913 3.208", "Zn 3.740 11.778 2.505", "Zn 4.946 9.513 5.966", "Zn 10.585 1.984 12.269", "Zn 6.491 1.567 3.510", "Zn 8.220 6.510 2.043", "Zn 8.051 0.558 1.390", "Zn 10.797 4.315 2.148", "Zn 3.749 11.232 8.363", "Zn 11.054 8.546 7.214", "Zn 11.904 10.281 11.002", "Zn 7.856 3.404 10.820", "Zn 7.022 11.072 8.079", "Zn 11.510 7.238 9.681", "Zn 0.533 8.387 4.454", "Zn 8.860 5.969 8.670", "O 2.081 9.762 8.307", "O 11.150 9.057 9.804", "O 2.196 12.314 7.352", "O 9.868 6.676 0.998", "O 8.441 1.556 3.640", "O 3.764 1.636 5.665", "O 4.808 10.187 2.429", "O 3.216 9.107 5.248", "O 5.697 3.123 4.427", "O 4.765 1.141 2.578", "O 4.872 8.047 7.393", "O 6.046 9.861 12.235", "O 6.238 5.248 2.168", "O 4.801 0.368 11.940", "O 7.448 4.879 7.742", "O 8.443 3.801 5.528", "O 10.990 2.902 3.629", "O 6.549 9.326 4.870", "O 8.794 7.099 10.382", "O 5.228 11.079 7.144", "O 9.153 9.476 12.210", "O 1.133 5.653 8.193", "O 3.762 2.908 0.571", "O 12.323 0.080 2.492", "O 11.377 3.701 7.814", "O 0.287 7.719 6.319", "O 10.183 12.081 4.673", "O 1.092 4.468 5.595", "O 2.453 0.036 1.139", "O 1.760 0.788 10.157", "O 0.592 1.460 5.561", "O 9.957 0.786 1.287", "O 5.993 6.078 5.002", "O 9.095 1.841 10.831", "O 11.270 10.508 7.194", "O 4.319 4.458 7.368", "O 0.753 7.560 0.578", "O 7.222 8.368 1.763", "O 11.442 7.739 3.076", "O 6.301 3.019 9.823", "O 9.320 11.304 9.575", "O 2.610 12.068 4.089", "O 4.334 4.913 10.417", "O 1.558 10.188 11.513", "O 6.000 6.691 9.584", "O 1.690 7.149 3.472", "O 11.635 2.563 10.236", "O 0.342 4.920 1.971", "O 11.947 5.835 10.797", "O 4.187 0.905 8.861", "O 7.142 9.442 9.183", "O 3.598 4.568 3.572", "O 5.383 7.188 12.224", "O 8.886 4.433 2.597", "O 2.989 5.487 0.646", "O 7.784 4.933 12.047", "O 10.596 6.816 8.034", "O 6.308 1.806 7.161", "O 1.778 2.996 8.104", "O 1.827 2.529 2.948", "O 10.679 3.898 0.257", "O 6.695 12.341 9.627", "O 8.339 7.028 3.963", "O 4.690 7.597 2.582", "O 9.264 1.675 7.978", "O 7.840 7.611 7.083", "O 11.700 9.909 0.715", "O 2.902 6.314 6.256", "O 8.413 11.182 6.740", "O 1.607 4.286 11.195", "O 10.320 5.933 5.362", "O 11.938 0.453 8.369", "O 0.247 10.219 4.766", "O 9.379 4.379 9.803", "O 0.275 1.974 0.363", "O 6.858 2.123 1.071", "O 11.542 12.108 11.350", "O 7.580 11.869 12.015", "O 1.949 9.736 2.297", "O 4.085 10.761 10.289", "O 2.790 7.445 10.541", "O 7.805 11.190 2.243", "O 9.996 8.968 5.369", "O 6.444 12.324 4.639"], "greatest_shear_stress_from_being_held_cubic_GPa": 0.8}, "network_in_r²SCAN": {"percent_of_atoms_by_their_number_of_bonds": {"In": {"5": 43, "6": 57}, "Ga": {"4": 76, "5": 24}, "Zn": {"3": 5, "4": 67, "5": 29}, "O": {"3": 37, "4": 62, "5": 1}}, "bonds'_quartiles_Å": {"In–O": [2.102, 2.193, 2.238], "Ga–O": [1.831, 1.863, 1.896], "Zn–O": [1.952, 1.991, 2.076]}, "percent_of_linked_polyhedra_that_share": {"a corner": 85, "an edge": 15, "a face": 0}, "radius_of_a_cell's_widest_void_to_the_nuclei_Å": 2.6, "Bragg_strength": 0.23, "percent_of_crystal-like_atoms": 4, "mean_Bader_charges_e": {"In": 1.94, "Ga": 1.93, "Zn": 1.31, "O": -1.3}}, "edge_states_in_HSE06": {"highest_filled": {"atoms_that_it_is_spread_over": 19, "percent_on": {"In": 0, "Ga": 1, "Zn": 19, "O": 79}}, "lowest_empty": {"atoms_that_it_is_spread_over": 135, "percent_on": {"In": 9, "Ga": 13, "Zn": 30, "O": 48}}}, "warnings_on_these_values": ["permittivities: soft_polar_mode"], "values": {"gap, in eV": {"r²SCAN": 1.45, "TASK": 2.44, "HSE06": 2.64, "HISS": 3.54, "DD-PBE0": 3.71, "DD-RSH-CAM": 4.57, "G₀W₀ on r²SCAN": 3.18}, "valence edge against a reference at the O atoms, in eV": {"r²SCAN": -10.06, "TASK": -10.55, "HSE06": -10.94, "HISS": -11.94, "DD-PBE0": -11.64, "DD-RSH-CAM": -12.52}, "conduction edge against a reference at the O atoms, in eV": {"r²SCAN": -8.61, "TASK": -8.11, "HSE06": -8.3, "HISS": -8.41, "DD-PBE0": -7.93, "DD-RSH-CAM": -7.95}, "electron's effective mass, in m₀": {"r²SCAN": 0.244, "TASK": 0.304, "HSE06": 0.274}, "optical permittivity ε∞": {"r²SCAN": 3.99, "DD-PBE0": 3.55}, "ions' part of the static permittivity": {"r²SCAN": 8.9}, "density, in g/cm³": {"r²SCAN": 5.56}, "mean In–O bond, in Å": {"r²SCAN": 2.187}, "mean Ga–O bond, in Å": {"r²SCAN": 1.88}, "mean Zn–O bond, in Å": {"r²SCAN": 2.022}, "mean number of bonds of In": {"r²SCAN": 5.57}, "mean number of bonds of Ga": {"r²SCAN": 4.24}, "mean number of bonds of Zn": {"r²SCAN": 4.24}, "mean number of bonds of O": {"r²SCAN": 3.64}}, "ageing_in_r²SCAN": {"trials": 322, "of_which_lowered_the_cell": 0, "lower_forms_taken": 0, "each_cell's_fall_in_energy_eV": [0.0], "like_trials_afterwards_at_random_sites": 24, "falls_of_over_0.04_eV_in_those": []}, "note_on_the_runs": "A run of the ageing, or of its test, holds dozens to hundreds of relaxations, of which only the longest gives the steps and atoms below. A figure in a warning there is one run's.", "run_times": ["anneals by molecular dynamics, and relaxations with a learned potential, and not DFT, 7 runs (154 atoms): 130 to 1,125 s each on one shared H100.", "r²SCAN relaxation of the atoms and the volume, in our DFT code (154 atoms): 28 s on 16 vCPUs (AMD EPYC).", "r²SCAN relaxations that age the cell, in our DFT code (153 atoms): 1,025 s on one H200.", "permittivities by perturbation theory, in r²SCAN and then DD-PBE0, in our DFT code (154 atoms): 138 s on one H200.", "single points in r²SCAN, TASK, HSE06, HISS, DD-PBE0, DD-RSH-CAM, with the search for lower states, in our DFT code (154 atoms): 152 s on one H200.", "G₀W₀ on r²SCAN, in our DFT code (154 atoms): 41 s on one H200.", "effective masses by perturbation theory, in r²SCAN, TASK and HSE06, in our DFT code (154 atoms): 25 s on one H200.", "r²SCAN relaxations that test the cell's ageing, in our DFT code (153 atoms): 79 s on one H200."]}